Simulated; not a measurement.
{"series": "Exchange of hydroxide, oxide or water for C₂H₅NO₂, to give Hf(IV) with n × glycinate, at a net charge of −2", "what_changes": "the number of ligands, n", "about": "These values are gathered from the members' own records, and the series may have further members that aren't given here. A pair of members is compared in the methods that have both. The methods disagree on it if two put it in opposite orders, each by more than any stated margin, and it's otherwise too close to tell if one is within that margin. Signs are counted likewise. A percentage is null where the mean size is within the margin. Agreement between methods doesn't show that they're right.", "quantities": [{"quantity": "log₁₀ K of exchange, with 12 outer waters", "methods_and_checks": ["Single points in def2-TZVPD and SMD water, with any CCSD(T) in a local approximation (DLPNO) and near its basis limit, on B3LYP-D4's structures and vibrations of the lowest forms that a learned potential proposed, at 25 °C. Any CCSD(T) has ωB97M-V's outer waters. All methods share their arrangements, which scatter by about 6 kJ/mol a solute, so small differences between members may be chance. We found too few measured constants of this sort to check it. As a rough guide, this is the check of our binding constants. Against 553 binding constants that were measured, or follow from measured constants, ωB97M-V's values with 12 outer waters were 2.5 powers of ten off on average (50% of their mean size), with a mean error of +1.8."], "members": [{"member": "n = 1", "note": "[Hf(OH)₆]²⁻ + C₂H₅NO₂ ⇌ [Hf(C₂H₄NO₂)(OH)₅]²⁻ + H₂O. Its record lists a doubt.", "ωB97M-V": 4.2, "PBE0-D3(BJ)": 3.3, "r²SCAN-D4": 2.8, "CCSD(T)": 3.8}, {"member": "n = 2", "note": "[Hf(C₂H₄NO₂)(OH)₅]²⁻ + C₂H₅NO₂ ⇌ [Hf(C₂H₄NO₂)₂(OH)₄]²⁻ + H₂O.", "ωB97M-V": -0.4, "PBE0-D3(BJ)": -1.1, "r²SCAN-D4": -1.8}], "agreement": {"margin": 0.5, "all methods": {"on_each_member's_sign": {"agree": 1, "disagree": 0, "too_close_to_tell": 1}, "on_each_pair's_order": {"agree": 1, "disagree": 0}}, "PBE0-D3(BJ) against ωB97M-V": {"on_each_member's_sign": {"agree": 1, "disagree": 0, "too_close_to_tell": 1}, "on_each_pair's_order": {"agree": 1, "disagree": 0}, "mean_difference": -0.8, "mean_absolute_difference_as_percent_of_the_mean_size": 34.8, "mean_absolute_difference_in_changes_between_members_as_percent_of_their_mean_size": 4.3}, "r²SCAN-D4 against ωB97M-V": {"on_each_member's_sign": {"agree": 1, "disagree": 0, "too_close_to_tell": 1}, "on_each_pair's_order": {"agree": 1, "disagree": 0}, "mean_difference": -1.4, "mean_absolute_difference_as_percent_of_the_mean_size": 60.9, "mean_absolute_difference_in_changes_between_members_as_percent_of_their_mean_size": 0.0}}}, {"quantity": "log₁₀ K of exchange, with no outer waters", "methods_and_checks": ["Single points in def2-TZVPD and SMD water, with any CCSD(T) in a local approximation (DLPNO) and near its basis limit, on B3LYP-D4's structures and vibrations of the lowest forms that a learned potential proposed, at 25 °C. Each species' form was chosen by ωB97M-V, allowing for outer waters, and so needn't be its lowest without them, or in another method. We found too few measured constants of this sort to check it. As a rough guide, this is the check of our binding constants. Against 553 binding constants that were measured, or follow from measured constants, ωB97M-V's values with no outer waters were 9.3 powers of ten off on average (185% of their mean size), with a mean error of +9.3."], "members": [{"member": "n = 1", "note": "[Hf(OH)₆]²⁻ + C₂H₅NO₂ ⇌ [Hf(C₂H₄NO₂)(OH)₅]²⁻ + H₂O. Its record lists a doubt.", "ωB97M-V": 4.7, "PBE0-D3(BJ)": 4.0, "r²SCAN-D4": 4.1, "LC-ωPBE-D3(BJ)": 4.1, "CCSD(T)": 4.3}, {"member": "n = 2", "note": "[Hf(C₂H₄NO₂)(OH)₅]²⁻ + C₂H₅NO₂ ⇌ [Hf(C₂H₄NO₂)₂(OH)₄]²⁻ + H₂O.", "ωB97M-V": 3.2, "PBE0-D3(BJ)": 3.4, "r²SCAN-D4": 2.5, "LC-ωPBE-D3(BJ)": 3.3}], "agreement": {"margin": 0.5, "all methods": {"on_each_member's_sign": {"agree": 2, "disagree": 0}, "on_each_pair's_order": {"agree": 1, "disagree": 0}}, "PBE0-D3(BJ) against ωB97M-V": {"on_each_member's_sign": {"agree": 2, "disagree": 0}, "on_each_pair's_order": {"agree": 1, "disagree": 0}, "mean_difference": -0.25, "mean_absolute_difference_as_percent_of_the_mean_size": 11.4, "mean_absolute_difference_in_changes_between_members_as_percent_of_their_mean_size": 60.0}, "r²SCAN-D4 against ωB97M-V": {"on_each_member's_sign": {"agree": 2, "disagree": 0}, "on_each_pair's_order": {"agree": 1, "disagree": 0}, "mean_difference": -0.65, "mean_absolute_difference_as_percent_of_the_mean_size": 16.5, "mean_absolute_difference_in_changes_between_members_as_percent_of_their_mean_size": 6.7}, "LC-ωPBE-D3(BJ) against ωB97M-V": {"on_each_member's_sign": {"agree": 2, "disagree": 0}, "on_each_pair's_order": {"agree": 1, "disagree": 0}, "mean_difference": -0.25, "mean_absolute_difference_as_percent_of_the_mean_size": 8.9, "mean_absolute_difference_in_changes_between_members_as_percent_of_their_mean_size": 46.7}}}, {"quantity": "the product's shortest bond from the centre to that ligand, in Å", "methods_and_checks": ["B3LYP-D4 in C-PCM water, with no outer waters. Each species' form was chosen by ωB97M-V, allowing for outer waters, and so needn't be its lowest without them, or in another method."], "members": [{"member": "n = 1", "note": "In [Hf(C₂H₄NO₂)(OH)₅]²⁻.", "B3LYP-D4": 2.342}, {"member": "n = 2", "note": "In [Hf(C₂H₄NO₂)₂(OH)₄]²⁻.", "B3LYP-D4": 2.317}]}]}